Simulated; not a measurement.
{"formula": "CoSi", "space_group": "P2_13", "property": "dilute substitutional solute", "of": {"solute": "Ca"}, "method": {"name": "r²SCAN supercell, relaxed in a fixed cell and corrected for its strain", "program": "dft", "known_error": "In pure non-magnetic metals, plain r²SCAN missed 22 measured heats of solution by 0.13 eV on average and up to 0.5, 32 changes of volume by 0.6 Å³ and up to 3.8, with transition metals' the worst, and 18 bindings with a vacancy by 0.07 eV and up to 0.2, and all three heats at saturation were 0.3 to 0.7 eV too high; no compound was checked."}, "notes": ["One atom of Ca took the place of one of Si or Co in a supercell of 72 atoms that repeats every 9.8 Å, and the atoms were relaxed in the fixed cell. Each of two unlike sites was calculated.", "No site between the atoms was calculated. Each relaxation kept its starting symmetry, so a lower form with less would have been missed. Zero-point motion and the entropy of vibrations are left out."], "caution": "Some of these results are doubtful; see the notes after them.", "structure": {"cell": {"a": 4.383}, "sites": [["Co", "4a", 0.1043, 0.1043, 0.1043], ["Si", "4a", 0.4064, 0.4064, 0.4064]], "relaxed_in": "r²SCAN", "starting_structure": "a measured one from the Crystallography Open Database"}, "values": {"replaces": "Si", "heat_of_solution_from_its_element_eV": 3.14, "chemical_potential_of_the_replaced_atom_for_that_heat_from_its_element_eV": -0.96, "heat_of_solution_at_saturation_eV": 3.96, "change_of_volume_Å3_per_solute_atom": 13.2}, "ground_state": {"method": "r²SCAN", "program": "dft", "energy_above_hull_meV_per_atom": 0, "magnetic_order": "none"}, "notes_on_the_results": {"notes": ["Its heat of solution on Si is 3.14 eV, counted from fcc Ca (space group Fm-3m). That is for the growth of the host that favours the solute most, with a chemical potential, counted from the element at 0 K, of −0.96 eV for Si, in equilibrium with elemental Co. It would be 4.65 eV on Co, in the growth that favours each. At saturation the heat on Si is 3.96 eV, with chemical potentials, counted from the elements at 0 K, of −0.82 eV for Ca and −0.96 eV for Si, in equilibrium with elemental Co and solid CaCo₂Si₂ from the Materials Project. The higher that is, the less dissolves.", "Relaxing moves the nearest atoms: 7 Co by 0.16 Å outwards on average; 6 Si by 0.04 Å outwards on average. By the cell's stress and the host's bulk modulus, each atom of Ca would swell the crystal by 13.2 Å³, or 125% of a mean atom's volume. For the fixed cell's strain, 0.12 eV has been taken off its energy there. For so large a misfit, larger cells changed the heats by up to 0.2 eV in our tests. The Ca has next to no moment.", "The whole cell has a net moment of 1.5 μB. The heat is that of this magnetic state, though a real metal may screen such moments, and the functional may overstate them.", "The remaining notes are on the crystal's structure and ground state.", "Learned potentials relaxed some other structures of this formula and put them higher, and DFT didn't calculate them, so one may still be lower."]}, "run_times": {"this_property": ["Choice of a supercell: 2 s on 16 vCPUs (AMD EPYC).", "r²SCAN single point, 3 runs (8 atoms, 1,944 k-points): 4 s each on one H100 GPU, summing to 11 s.", "r²SCAN single point, 3 runs (72 atoms): from 2.4 min (3×3×3 k-mesh, spin-polarised) to 6.3 min (6×6×6 k-mesh) on 16 vCPUs (AMD EPYC), summing to 12 min.", "r²SCAN single point (72 atoms, 6×6×6 k-mesh, spin-polarised): 12 min on 32 vCPUs (AMD EPYC).", "r²SCAN relaxation in a fixed cell, 5 runs (72 atoms, 3×3×3 k-mesh): from 64 s (4 steps) to 6.4 min (spin-polarised, 5 steps) on 16 vCPUs (AMD EPYC), summing to 13 min.", "Together these used 13 vCPU-hours and 11 s of an H100.", "Its runs, timed or not, include those on the perfect crystal, but not any shared ones behind its elements' energies and its competing phases."]}}